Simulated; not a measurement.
{"series": "Two layers of HfS₂, antiparallel", "what_changes": "the biaxial strain", "about": "These values are gathered from the members' own records, and the series may have further members that aren't given here. A pair of members is compared in the methods that have both. The methods disagree on it if two put it in opposite orders, each by more than any stated margin, and it's otherwise too close to tell if one is within that margin. Signs are counted likewise. A percentage is null where the mean size is within the margin. Agreement between methods doesn't show that they're right.", "quantities": [{"quantity": "the size of the change in the potential's step between the two hollow stackings, in mV", "methods_and_checks": ["Plane-wave PAW DFT in VASP, for free-standing layers with static nuclei, each in its method's own structure. Any values in HSE06 or the RPA are instead single points on the r²SCAN+rVV10 structures. Each layer's type of structure is assumed, and it may never have been made in that form. r²SCAN+rVV10's steps are 10% off measured ones in bilayers and 20% in thicker stacks, for BN and dichalcogenides. It puts MoS₂'s above those of WS₂, MoSe₂ and WSe₂, where the one study of all four puts it lowest. Barriers, binding energies and gaps weren't checked against measurements, and the one wall's width that was is 51% too large. "], "members": [{"member": "−4% strain", "r²SCAN+rVV10": 127.8, "LDA": 244.7, "HSE06-D3(BJ)": 106.1}, {"member": "−2% strain", "r²SCAN+rVV10": 97.1, "LDA": 194.2, "HSE06-D3(BJ)": 77.5}, {"member": "0% strain", "r²SCAN+rVV10": 66.0, "LDA": 140.7, "HSE06-D3(BJ)": 48.7}, {"member": "+2% strain", "r²SCAN+rVV10": 31.0, "LDA": 81.7, "HSE06-D3(BJ)": 16.8}, {"member": "+4% strain", "r²SCAN+rVV10": 9.2, "LDA": 16.6, "HSE06-D3(BJ)": 19.9}], "agreement": {"margin": 1.0, "all methods": {"on_each_member's_sign": {"agree": 5, "disagree": 0}, "on_each_pair's_order": {"agree": 9, "disagree": 1}}, "LDA against r²SCAN+rVV10": {"on_each_member's_sign": {"agree": 5, "disagree": 0}, "on_each_pair's_order": {"agree": 10, "disagree": 0}, "mean_difference": 69.4, "mean_absolute_difference_as_percent_of_the_mean_size": 104.7, "mean_absolute_difference_in_changes_between_members_as_percent_of_their_mean_size": 87.5}, "HSE06-D3(BJ) against r²SCAN+rVV10": {"on_each_member's_sign": {"agree": 5, "disagree": 0}, "on_each_pair's_order": {"agree": 9, "disagree": 1}, "mean_difference": -12.4, "mean_absolute_difference_as_percent_of_the_mean_size": 25.2, "mean_absolute_difference_in_changes_between_members_as_percent_of_their_mean_size": 23.1}}}, {"quantity": "the barrier to sliding out of the lower hollow, in meV per cell"}, {"quantity": "the binding energy, in meV/Å²"}, {"quantity": "the spacing in the lower hollow, in Å", "methods_and_checks": ["Plane-wave PAW DFT in VASP, for free-standing layers with static nuclei, each in its method's own structure. Any values in HSE06 or the RPA are instead single points on the r²SCAN+rVV10 structures. Each layer's type of structure is assumed, and it may never have been made in that form. r²SCAN+rVV10's steps are 10% off measured ones in bilayers and 20% in thicker stacks, for BN and dichalcogenides. It puts MoS₂'s above those of WS₂, MoSe₂ and WSe₂, where the one study of all four puts it lowest. Barriers, binding energies and gaps weren't checked against measurements, and the one wall's width that was is 51% too large. "], "members": [{"member": "−4% strain", "r²SCAN+rVV10": 3.08, "LDA": 2.86}, {"member": "−2% strain", "r²SCAN+rVV10": 3.092, "LDA": 2.876}, {"member": "0% strain", "r²SCAN+rVV10": 3.093, "LDA": 2.891}, {"member": "+2% strain", "r²SCAN+rVV10": 3.096, "LDA": 2.901}, {"member": "+4% strain", "r²SCAN+rVV10": 3.096, "LDA": 2.906}], "agreement": {"margin": 0.005, "all methods": {"on_each_member's_sign": {"agree": 5, "disagree": 0}, "on_each_pair's_order": {"agree": 3, "disagree": 0, "too_close_to_tell": 7}}, "LDA against r²SCAN+rVV10": {"on_each_member's_sign": {"agree": 5, "disagree": 0}, "on_each_pair's_order": {"disagree": 0, "too_close_to_tell": 6}, "mean_difference": -0.205, "mean_absolute_difference_as_percent_of_the_mean_size": 6.6, "mean_absolute_difference_in_changes_between_members_as_percent_of_their_mean_size": 225.0}}}, {"quantity": "the gap in the hollow that is lower in r²SCAN+rVV10, in eV", "methods_and_checks": ["Plane-wave PAW DFT in VASP, for free-standing layers with static nuclei, each in its method's own structure. Any values in HSE06 or the RPA are instead single points on the r²SCAN+rVV10 structures. Each layer's type of structure is assumed, and it may never have been made in that form. r²SCAN+rVV10's steps are 10% off measured ones in bilayers and 20% in thicker stacks, for BN and dichalcogenides. It puts MoS₂'s above those of WS₂, MoSe₂ and WSe₂, where the one study of all four puts it lowest. Barriers, binding energies and gaps weren't checked against measurements, and the one wall's width that was is 51% too large. "], "members": [{"member": "−4% strain", "r²SCAN+rVV10": 0.955, "LDA": 0.233, "HSE06": 1.405}, {"member": "−2% strain", "r²SCAN+rVV10": 1.28, "LDA": 0.574, "HSE06": 1.745}, {"member": "0% strain", "r²SCAN+rVV10": 1.562, "LDA": 0.874, "HSE06": 2.037}, {"member": "+2% strain", "r²SCAN+rVV10": 1.8, "LDA": 1.132, "HSE06": 2.285}, {"member": "+4% strain", "r²SCAN+rVV10": 1.847, "LDA": 1.287, "HSE06": 2.366}], "agreement": {"margin": 0.02, "all methods": {"on_each_member's_sign": {"agree": 5, "disagree": 0}, "on_each_pair's_order": {"agree": 10, "disagree": 0}}, "LDA against r²SCAN+rVV10": {"on_each_member's_sign": {"agree": 5, "disagree": 0}, "on_each_pair's_order": {"agree": 10, "disagree": 0}, "mean_difference": -0.669, "mean_absolute_difference_as_percent_of_the_mean_size": 44.9, "mean_absolute_difference_in_changes_between_members_as_percent_of_their_mean_size": 15.7}, "HSE06 against r²SCAN+rVV10": {"on_each_member's_sign": {"agree": 5, "disagree": 0}, "on_each_pair's_order": {"agree": 10, "disagree": 0}, "mean_difference": 0.479, "mean_absolute_difference_as_percent_of_the_mean_size": 32.2, "mean_absolute_difference_in_changes_between_members_as_percent_of_their_mean_size": 6.9}}}, {"quantity": "a lone shear wall's width in the continuum model, in nm", "methods_and_checks": ["Plane-wave PAW DFT in VASP, for free-standing layers with static nuclei, each in its method's own structure. Any values in HSE06 or the RPA are instead single points on the r²SCAN+rVV10 structures. Each layer's type of structure is assumed, and it may never have been made in that form. r²SCAN+rVV10's steps are 10% off measured ones in bilayers and 20% in thicker stacks, for BN and dichalcogenides. It puts MoS₂'s above those of WS₂, MoSe₂ and WSe₂, where the one study of all four puts it lowest. Barriers, binding energies and gaps weren't checked against measurements, and the one wall's width that was is 51% too large. "], "members": [{"member": "−4% strain", "r²SCAN+rVV10": 5.1, "LDA": 5.03}, {"member": "−2% strain", "r²SCAN+rVV10": 5.06, "LDA": 5.03}, {"member": "0% strain", "r²SCAN+rVV10": 4.97, "LDA": 4.97}, {"member": "+2% strain", "r²SCAN+rVV10": 4.84, "LDA": 4.9}, {"member": "+4% strain", "r²SCAN+rVV10": 4.7, "LDA": 4.78}], "agreement": {"margin": 0.05, "all methods": {"on_each_member's_sign": {"agree": 5, "disagree": 0}, "on_each_pair's_order": {"agree": 9, "disagree": 0, "too_close_to_tell": 1}}, "LDA against r²SCAN+rVV10": {"on_each_member's_sign": {"agree": 5, "disagree": 0}, "on_each_pair's_order": {"agree": 9, "disagree": 0, "too_close_to_tell": 1}, "mean_difference": 0.008, "mean_absolute_difference_as_percent_of_the_mean_size": 1.0, "mean_absolute_difference_in_changes_between_members_as_percent_of_their_mean_size": 38.2}}}]}